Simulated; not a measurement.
{"subject": "Segregation of Sb in place of Si to the Σ5 (310)[001] symmetric tilt boundary of NiSi2 (fluorite)", "series": ["Guests in place of Si at the Σ5 (310)[001] symmetric tilt boundary of NiSi2 (fluorite), in which the guest changes", "Sb in place of Si at the grain boundaries of NiSi2 (fluorite), in which the boundary changes"], "method": "Plane-wave PAW r²SCAN, at a cutoff of 480 eV, with no spin–orbit coupling, zero-point energy or entropy. The periodic cell has 168 sites and one guest for every 0.92 nm² of the boundary, 10.1 Å from its images. Its size is fixed, and its second boundary, whose atoms are held, is 12.3 Å away. The learned potential PET-MAD proposed forms at the boundary from 91 starts. r²SCAN relaxed 8 of those forms, mostly the likeliest to be lowest. The perfect crystal, in a cell of 96 sites, was searched likewise. Throughout, the perfect crystal included, the guest replaces one Si atom. It may prefer another sort of site, which isn't compared here. A guest beside a vacancy wasn't tried, and a large one may lie lower there. Relaxations ran to 0.015 eV/Å, looser than the program's default, on 4 k-points with a Gaussian smearing of 0.25 eV. Each energy is a single point on 28 k-points, at a smearing of 0.15 eV, with a search for lower electronic states, extrapolated to no smearing. In those the program solves a few k-points and interpolates to the rest, which isn't its default, and the search's trials take a coarser mesh. The other cells' meshes are about as dense. The other methods are such single points on r²SCAN's lowest structures, scaled to their own volume of NiSi2: PBEsol (360 eV, lengths × 1.0007) and RPBE (360 eV, lengths × 1.0174). Neighbours are an element's atoms up to 1.25 times as far as its nearest. A segregation energy is a form's energy less that of the guest's lowest form in the perfect crystal, so a negative one means that the boundary binds it. Whether the guest would dissolve or precipitate isn't tested.", "known_errors": "In our tests on 6 cases in conducting compounds, twice the area moved the lowest segregation energy by 0.03 eV on average (3% of the mean size, and at most 0.05 eV), and the change in the work of separation by 0.02 eV on average (2% of the mean size, and at most 0.03 eV). Harder searches on other potentials found a form over 0.05 eV lower, in the bulk or at the boundary, in 1 of 20 random cases, and on the faces in 1 of 20. The wider cells were of NiAl, RuAl and TiN, the searches were in those, ZrN and TaN, and neither had a silicide or an antisite. ", "lab_check": "Too few measurements could be compared to pass or fail our segregation energies in conducting compounds. Against the only one, a loosely measured free energy in NiAl, r²SCAN bound the guest too strongly, by 438% of the measured size.", "clean_boundary": {"method": "r²SCAN", "crystal": "fluorite", "sigma": 5, "disorientation_deg": 36.87, "energy_J_m2": 0.841, "excess_volume_A": 0.36, "roomiest_hole_radius_A": 2.58, "roomiest_hole_radius_in_the_bulk_A": 2.33, "repeat_in_coincidence_cells": 1, "found_by": "A search of 4,698 trials on interatomic potentials, ranked by the learned PET-MAD, varied the grains' slide, the boundary's number of atoms and its repeat, at the crystal's composition. r²SCAN relaxed the lowest candidates, and this is the lowest of those that ended soundly, or the simplest that ties with it."}, "in_the_perfect_crystal": [{"form": "in place of Si", "r²SCAN": {"site_without_the_guest": {"neighbours": "4 Ni at a mean 2.33 Å and 6 Si at a mean 2.69 Å", "Voronoi_volume_A3": 14.0}, "guest_to_neighbours_A": {"Ni": [2.46, 2.46, 2.46, 2.46], "Si": [2.79, 2.79, 2.79, 2.79, 2.79, 2.79]}, "guest_Voronoi_volume_A3": 16.0, "largest_move_of_the_host_A": 0.13, "guest_Bader_charge_e": 0.29}}], "at_the_boundary": [{"form": "in place of Si, 2.6 Å from the plane", "such_places_per_nm2": 2.18, "r²SCAN": {"site_without_the_guest": {"neighbours": "4 Ni at a mean 2.42 Å and 6 Si at a mean 2.81 Å", "Voronoi_volume_A3": 16.0}, "guest_to_neighbours_A": {"Ni": [2.5, 2.55, 2.56, 2.59], "Si": [2.73, 2.82, 2.84, 2.89, 3.02, 3.18]}, "guest_Voronoi_volume_A3": 18.2, "largest_move_of_the_host_A": 0.23, "guest_Bader_charge_e": 0.29, "segregation_energy_eV": -1.26}}, {"form": "in place of Si, 2.6 Å from the plane", "such_places_per_nm2": 2.18, "r²SCAN": {"site_without_the_guest": {"neighbours": "4 Ni at a mean 2.40 Å and 6 Si at a mean 2.82 Å", "Voronoi_volume_A3": 15.8}, "guest_to_neighbours_A": {"Ni": [2.49, 2.51, 2.59, 2.6], "Si": [2.73, 2.84, 2.86, 2.91, 3.04, 3.22]}, "guest_Voronoi_volume_A3": 18.3, "largest_move_of_the_host_A": 0.32, "guest_Bader_charge_e": 0.3, "segregation_energy_eV": -1.22}}, {"form": "in place of Si, 0.9 Å from the plane", "such_places_per_nm2": 2.18, "r²SCAN": {"site_without_the_guest": {"Voronoi_volume_A3": 14.8}, "guest_to_neighbours_A": {"Ni": [2.47, 2.47, 2.68, 2.95], "Si": [2.61, 2.71, 2.96, 2.97, 3.16]}, "guest_Voronoi_volume_A3": 18.6, "largest_move_of_the_host_A": 1.12, "guest_Bader_charge_e": 0.25, "segregation_energy_eV": -1.14}}, {"form": "in place of Si, 1.1 Å from the plane", "such_places_per_nm2": 2.18, "r²SCAN": {"site_without_the_guest": {"neighbours": "4 Ni at a mean 2.38 Å and 5 Si at a mean 2.75 Å", "Voronoi_volume_A3": 15.5}, "guest_to_neighbours_A": {"Ni": [2.48, 2.5, 2.52, 2.57], "Si": [2.69, 2.71, 2.92, 2.92, 3.02, 3.19]}, "guest_Voronoi_volume_A3": 17.9, "largest_move_of_the_host_A": 0.34, "guest_Bader_charge_e": 0.22, "segregation_energy_eV": -1.1}}, {"form": "in place of Si, 1.2 Å from the plane", "such_places_per_nm2": 2.18, "r²SCAN": {"site_without_the_guest": {"neighbours": "3 Ni at a mean 2.33 Å and 6 Si at a mean 2.72 Å", "Voronoi_volume_A3": 16.0}, "guest_to_neighbours_A": {"Ni": [2.44, 2.5, 2.54], "Si": [2.68, 2.72, 2.83, 2.88, 2.94, 2.99, 3.18]}, "guest_Voronoi_volume_A3": 18.6, "largest_move_of_the_host_A": 0.43, "guest_Bader_charge_e": 0.22, "segregation_energy_eV": -0.92}}, {"form": "in place of Si, on the plane (the roomiest site)", "such_places_per_nm2": 2.18, "r²SCAN": {"site_without_the_guest": {"neighbours": "1 Ni at a mean 2.19 Å and 4 Si at a mean 2.41 Å", "Voronoi_volume_A3": 16.1}, "guest_to_neighbours_A": {"Ni": [2.36], "Si": [2.54, 2.56, 2.59, 2.66]}, "guest_Voronoi_volume_A3": 19.1, "largest_move_of_the_host_A": 0.26, "guest_Bader_charge_e": 0.01, "segregation_energy_eV": -0.75}}, {"form": "in place of Si, 3.6 Å from the plane (the tightest site)", "such_places_per_nm2": 2.18, "r²SCAN": {"site_without_the_guest": {"neighbours": "4 Ni at a mean 2.30 Å and 6 Si at a mean 2.69 Å", "Voronoi_volume_A3": 13.7}, "guest_to_neighbours_A": {"Ni": [2.36, 2.42, 2.43, 2.46], "Si": [2.73, 2.75, 2.77, 2.81, 2.84, 2.9]}, "guest_Voronoi_volume_A3": 15.6, "largest_move_of_the_host_A": 0.27, "guest_Bader_charge_e": 0.33, "segregation_energy_eV": 0.12}}], "lowest_form": {"segregation_energy_eV": {"r²SCAN": -1.26, "PBEsol": -1.16, "RPBE": -1.08}, "agreement": "The methods agree on the sign. In r²SCAN, PBEsol and RPBE the boundary binds the guest. They span 0.18 eV, or 14% of the largest."}, "cohesion": {"method": "The cell is parted at the weakest cut that was found for the clean boundary (others may be as weak) by 13 Å of vacuum, with a dipole correction, and relaxed. The change in the work of separation is the guest's energy on the faces less that in its lowest form at the boundary (Rice and Wang's measure), so a positive one strengthens it and a negative one embrittles it. This is ideal brittle parting, with no plasticity, and it matters only as far as the guest gathers there. r²SCAN relaxed 5 of the potential's forms on the faces.", "lab_check": "Too few measurements could be compared to pass or fail our changes to cohesion in conducting compounds. r²SCAN had the right sign for 0 of 2 guests that mechanical tests find to strengthen NiAl's boundaries, or for 2 of 2 with the guest left where the cut finds it. No other compound was checked.", "doubts": ["Some of these results are doubtful; see the notes after them."], "with_the_guest_in_its_lowest_form_on_or_just_under_either_face": {"form": "in place of Si, 0.5 Å beneath the outermost plane of a face that ends in Si, though open to the vacuum", "r²SCAN": {"site_without_the_guest": {"neighbours": "2 Ni at a mean 2.31 Å and 4 Si at a mean 2.49 Å"}, "guest_off_that_site_A": 1.43, "guest_to_neighbours_A": {"Ni": [2.62, 2.83, 2.89], "Si": [2.67, 3.15, 3.16]}, "largest_move_of_the_host_A": 1.55, "guest_Bader_charge_e": 0.15, "change_in_work_function_eV": 0.11, "segregation_energy_eV": -3.07}}, "with_the_guest_left_where_that_cut_finds_it": "That cut misses the guest, which stays 3.9 Å under a face.", "notes_on_the_results": {"doubts": ["A form that counts on the faces moves three or more of the host's atoms by over 0.6 Å in this narrow cell, so its energy may depend on the coverage. ", "So its faces are metastable, and the value of a guest that disturbs them is unsure by up to about 0.9 eV."]}}, "structure": {"about": "The lowest form at the boundary, relaxed in r²SCAN, in Å, from the guest outwards. The boundary is normal to z.", "cell": [[5.386, 8.516, 0.0], [-5.386, 8.516, 0.0], [0.0, 0.0, 24.56]], "atoms": "Sb 0.00 0.00 0.00; Ni 1.50 1.91 -0.59; Ni -1.40 -1.34 -1.66; Ni -1.30 0.80 2.06; Ni 1.44 -1.79 1.18; Si -2.73 -0.04 0.16; Si 0.09 -2.77 -0.50; Si 0.12 2.56 1.23; Si 2.89 0.01 0.13; Si 0.07 -0.91 2.88; Si 1.43 1.07 -2.63; Si 0.11 -0.81 -3.40; Si -2.59 -2.72 -0.35; Si 0.03 3.52 -1.41; Si -2.65 2.49 1.23; Si 2.81 -2.68 -0.36; Si 2.77 2.48 1.24; Si -2.61 -0.91 2.85; Si 0.10 -3.44 2.11; Si 2.78 -0.90 2.84; Si 0.05 1.67 3.74; Ni 0.30 -3.10 -2.70; Si -2.43 -0.56 -3.52; Si -2.43 3.34 -1.34; Ni -3.96 1.81 -0.55; Ni -1.28 4.19 0.52; Ni -3.98 -1.77 1.18; Ni 4.08 -1.20 -1.53; Ni -1.26 -4.34 0.54; Si 2.99 -0.55 -3.47; Ni 4.13 0.76 2.02; Si 2.98 3.39 -1.35; Ni 1.42 3.37 2.97; Ni 1.43 -0.04 4.52; Ni -1.26 -2.58 3.79; Si 0.12 2.05 -4.35; Si -2.62 -3.46 2.15; Si -2.62 1.67 3.74; Si -4.00 1.03 -2.60; Si -2.69 -3.07 -2.71; Si 2.76 -3.47 2.14; Si 2.77 -3.06 -2.70; Si 2.79 1.66 3.73; Ni -1.31 3.62 -3.39; Ni 1.67 -2.18 -4.48; Si 0.03 -5.06 -1.43; Si -5.35 -0.03 0.15; Ni -1.10 0.28 -5.24; Si -2.49 1.95 -4.33; Si 0.09 5.07 2.11; Si 2.91 1.96 -4.36; Si 0.11 -1.71 5.44; Si 0.07 5.84 -0.47; Ni -3.96 -0.04 4.52; Ni 0.25 5.46 -2.69; Ni -1.31 -4.89 -3.40; Ni 1.40 -5.15 2.96; Ni -1.30 2.55 5.45; Si 0.11 -6.04 1.21; Si 0.26 -1.38 -6.07; Si 0.06 0.83 6.20; Ni -3.76 -2.20 -4.50; Si -2.62 -1.70 5.43; Si 0.09 4.23 4.64; Si 0.08 -4.29 4.63; Si 2.77 -1.70 5.43; Si 0.21 -3.93 -4.99; Si -2.44 -1.39 -6.10; Ni 4.29 0.28 -5.24; Si 0.19 4.58 -5.00; Si -2.62 4.23 4.63; Si -2.63 0.82 6.23; Si -2.61 -4.29 4.64; Ni 1.55 2.86 -6.02; Si 2.76 0.82 6.23; Si 2.95 -1.38 -6.10; Si 0.24 1.14 -6.88; Si -2.46 -3.96 -5.20; Ni -1.26 5.93 3.79; Ni -1.27 -0.83 7.07; Ni 1.46 -3.41 6.29; Si -2.46 4.55 -5.19; Si -2.48 1.15 -6.87; Si 2.91 1.15 -6.87; Ni -1.07 -3.10 -6.86; Si 0.12 -6.47 -4.35; Si 0.05 -6.86 3.73; Si 0.09 3.41 7.12; Ni 1.59 -0.52 -7.79; Ni 1.35 1.63 7.82; Si 0.07 7.61 2.85; Ni -1.30 -5.97 5.44; Ni 4.12 -0.83 7.07; Ni 1.46 5.11 6.30; Si 0.11 -2.51 7.97; Ni 1.55 -5.67 -6.01; Si 0.11 7.72 -3.40; Si -2.57 3.37 7.32; Si 2.81 3.37 7.32; Si 0.24 3.73 -7.68; Ni -3.80 -0.52 -7.79; Si 0.10 6.80 5.44; Si -2.49 -2.61 7.95; Si 0.09 -5.11 7.11; Ni -1.08 5.41 -6.87; Si 0.03 -0.01 8.83; Ni -1.12 2.02 -8.52; Si 2.90 -2.61 7.95; Si 0.23 -2.22 -8.58; Si -2.46 3.72 -7.67; Ni -4.03 1.63 7.82; Si 2.93 3.73 -7.67; Si 0.24 -4.79 -7.67; Si -2.42 -2.22 -8.58; Si -2.48 0.25 8.91; Si 2.96 -2.22 -8.58; Si 2.91 0.25 8.91; Si 0.25 7.14 -6.09; Si 0.23 0.34 -9.46; Si -2.45 0.34 -9.46; Si 0.06 -7.69 6.21; Ni -1.06 -4.18 8.92; Si 2.94 0.34 -9.46; Si 0.25 2.49 9.59; Si 1.64 -1.59 9.70; Ni -1.06 4.34 8.92; Si 0.11 6.01 7.97; Si 0.24 -7.37 -6.88; Ni 1.60 -3.92 -9.35; Ni -2.64 2.51 9.62; Ni 2.75 2.51 9.62; Si -5.36 -0.01 8.83; Ni -1.11 -1.33 -10.28; Si -3.75 -1.59 9.70; Ni 1.60 4.60 -9.35; Si 0.26 2.90 -10.15; Si 0.23 6.30 -8.58; Ni -1.12 -6.49 -8.52; Si -5.16 0.34 -9.46; Ni -1.05 0.64 10.77; Si -2.48 2.88 -10.19; Si 2.91 2.88 -10.19; Ni 4.28 -1.33 -10.28; Ni 1.59 1.18 -11.12; Si 0.25 -6.02 9.59; Si 0.26 -3.03 -11.06; Si 0.26 -5.62 -10.15; Ni 4.33 0.64 10.77; Si 0.07 -3.91 10.95; Si -2.47 -3.04 -11.09; Ni -3.80 1.18 -11.13; Si 2.92 -3.04 -11.09; Si -2.39 -4.05 10.89; Si 0.07 4.60 10.95; Si -2.39 4.47 10.89; Ni 1.58 -2.37 11.74; Si 0.20 2.13 11.93; Si 0.21 -0.54 -12.14; Si -2.45 2.11 11.82; Si 0.26 5.48 -11.06; Si 2.94 2.11 11.82; Si -2.42 -0.54 -12.14; Ni -1.10 3.78 -11.75; Si 2.97 -0.54 -12.14; Ni -3.81 -2.37 11.74; Ni -1.10 -4.74 -11.75; Si 0.20 -6.39 11.93; Si 0.21 7.97 -12.14"}, "run_times": ["relaxations with the learned potential PET-MAD, which propose the guest's sites, 3 runs (96 to 168 atoms): 75 to 643 s each on 16 vCPUs (AMD EPYC).", "r²SCAN relaxation, 14 runs (96 to 168 atoms): 52 to 740 s each on 8 vCPUs (AMD EPYC, Intel Xeon).", "r²SCAN single point, with a search for lower electronic states, in the DFT code, 2 runs (96 atoms): 416 to 427 s each on 8 vCPUs (AMD EPYC).", "PBEsol stresses of the perfect crystal, for its lattice, in the DFT code (3 atoms): 6 s on 16 vCPUs (AMD EPYC).", "PBEsol single point, with a search for lower electronic states, in the DFT code, 2 runs (96 atoms): 155 to 246 s each on 8 vCPUs (AMD EPYC).", "RPBE stresses of the perfect crystal, for its lattice, in the DFT code (3 atoms): 6 s on 16 vCPUs (AMD EPYC).", "RPBE single point, with a search for lower electronic states, in the DFT code, 2 runs (96 atoms): 210 to 243 s each on 8 vCPUs (AMD EPYC).", "r²SCAN single point, with a search for lower electronic states, in the DFT code (168 atoms): 38 s on one H100.", "r²SCAN single point, with a search for lower electronic states, in the DFT code, 9 runs (168 atoms): 30 to 51 s each on one H200.", "PBEsol single point, with a search for lower electronic states, in the DFT code, 4 runs (168 atoms): 18 to 25 s each on one H200.", "RPBE single point, with a search for lower electronic states, in the DFT code, 4 runs (168 atoms): 18 to 23 s each on one H200.", "r²SCAN relaxation, 2 runs (168 atoms): 17 to 20 s each on one H200.", "r²SCAN relaxation, 6 runs (168 atoms): 136 to 626 s each on 16 vCPUs (AMD EPYC, Intel Xeon).", "r²SCAN relaxation, 2 runs (168 atoms): 16 to 19 s each on one H100.", "r²SCAN single point, with a search for lower electronic states, in the DFT code, 2 runs (168 atoms): 1,447 to 2,766 s each on 16 vCPUs (Intel Xeon).", "PBEsol single point, with a search for lower electronic states, in the DFT code (168 atoms): 382 s on 16 vCPUs (AMD EPYC).", "RPBE single point, with a search for lower electronic states, in the DFT code (168 atoms): 964 s on 16 vCPUs (Intel Xeon)."]}